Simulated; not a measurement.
{"formula": "Sc3Zr2Zn3", "space_group": "Immm", "property": "Bader charges", "method": {"name": "r²SCAN, with Bader's analysis of the density", "program": "our DFT code", "known_error": "In our tests on over 100 crystals, our DFT code's and VASP's mean charges of an element differed by 0.01 e in the median, and by about 0.3 e at most, in perchlorates, where our DFT code's match a calculation with all the electrons."}, "notes": ["Sites are numbered by element in the order of the structure's list, and are given only where an element's atoms differ by 0.05 e or more.", "A Bader charge is not an oxidation state: in a salt it's usually smaller, and in an alloy it also counts how the atoms share the space.", "Our own script averages the atoms' charges, and gives any maximum of the density on a bond between two like atoms of a non-metal or metalloid to those atoms.", "Electrons between the atoms, as in an electride, count as an atom's unless the density has a maximum there."], "values": {"mean_charges_e": {"Sc": 1.41, "Zr": 0.02, "Zn": -1.42}, "charges_of_unlike_sites_e": {"Zn1": -1.32, "Zn2": -1.46}, "mean_basin_volumes_Å3": {"Sc": 12.7, "Zr": 23.5, "Zn": 24.4}}, "structure": {"cell": {"a": 3.315, "b": 4.779, "c": 20.003}, "sites": [["Sc", "2a", 0, 0, 0], ["Sc", "4j", 0.5, 0, 0.3782], ["Zr", "4i", 0, 0, 0.2307], ["Zn", "2c", 0.5, 0.5, 0], ["Zn", "4j", 0.5, 0, 0.1128]], "relaxed_in": "r²SCAN", "starting_structure": "a calculated one from the Alexandria database"}, "ground_state": {"method": "r²SCAN", "program": "our DFT code", "energy_above_hull_meV_per_atom": 35, "magnetic_order": "none"}, "run_times": {"this_property": ["Our DFT code, r²SCAN single point with Bader charges (8 atoms, 640 k-points): 47 s on 4 vCPUs (AMD EPYC)."]}}